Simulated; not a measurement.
{"formula": "La2O2(CO3)", "space_group": "Cmcm", "property": "relaxed structure and formation energy", "method": {"name": "r²SCAN", "program": "dft", "known_error": "On oxides and halides in our tests, it missed measured formation enthalpies by 0.07 eV per atom and volumes by 1% on average. Its competing phases and elements may have used any of our builds. Put on one zero, their energies agreed within 0.13 meV per atom in nine of ten, but about one magnetic run in fifty ended in another state."}, "notes": ["A learned potential took the relaxation's first steps, and DFT finished it. No distortion of lower symmetry was looked for, except any that an order of spins or orbitals brings, so the crystal may be unstable against one.", "The hull is built from a list of measured and predicted phases of these elements, in the same method. Most of those were relaxed by a learned potential and then loosely by DFT, which in a few left the potential's cell as it was.", "A label such as O1 counts that element's sites, in the structure's order.", "The formation energy is relative to double hcp La, graphite and O₂ molecules.", "The gap in r²SCAN is typically 20 to 30% too narrow, by our tests."], "caution": "Some of these results are doubtful; see the notes after them.", "values": {"formation_energy_eV_per_atom": -3.027, "energy_above_hull_meV_per_atom": 22, "cohesive_energy_eV_per_atom": 6.74, "band_gap_eV": 4.31, "gap_is_direct": true, "least_direct_gap_eV": 4.31, "density_g_per_cm3": 5.33, "volume_Å3_per_atom": 14.41, "magnetic_order": "none", "dimensions_of_bonding": 3, "is_polar": false, "nearest_neighbours_Å": {"C–O": 1.28, "La–O": 2.43}, "neighbours": {"La": "8 O at 2.43 to 2.83 Å [distorted LaO₈ cube]", "C": "3 O (1 at 1.28 and 2 at 1.29 Å)", "O1": "1 C at 1.28 Å and 2 La at 2.55 Å", "O2": "4 La (3 at 2.43 and 1 at 2.45 Å)", "O3": "1 C at 1.29 Å and 3 La (2 at 2.65 and 1 at 2.83 Å)"}, "shortest_distances_of_other_pairs_Å": {"La–C": 3.11, "La–La": 3.85}, "lowest_mixture_of_other_formulas": [{"formula": "La2(CO3)3", "space_group": "I2_13", "share_of_atoms": 0.583, "formation_energy_eV_per_atom": -2.454, "structure_is_from": "our own calculations"}, {"formula": "La2O3", "space_group": "P-3m1", "share_of_atoms": 0.417, "formation_energy_eV_per_atom": -3.683, "structure_is_from": "the Materials Project"}], "energy_above_that_mixture_meV_per_atom": -62}, "structure": {"cell": {"a": 4.017, "b": 7.178, "c": 15.992}, "sites": [["La", "8f", 0, 0.1657, 0.0953], ["C", "4c", 0, 0.4273, 0.25], ["O", "4c", 0, 0.2497, 0.25], ["O", "8f", 0, 0.1652, 0.5569], ["O", "8f", 0, 0.4872, 0.679]], "relaxed_in": "r²SCAN", "before_relaxation": {"source": "a guess, made by putting other elements into another crystal's structure, and relaxing or resizing it with learned potentials", "space_group": "Cmcm", "cell": {"a": 4.002, "b": 7.18, "c": 15.977}, "sites": [["La", "8f", 0, 0.1652, 0.0956], ["C", "4c", 0, 0.4292, 0.25], ["O", "4c", 0, 0.2518, 0.25], ["O", "8f", 0, 0.165, 0.5572], ["O", "8f", 0, 0.4856, 0.679]]}}, "notes_on_the_results": {"notes": ["Through its 8 O, La shares edges with 9 La and 1 C, and corners with 1 La and 2 C. Through its 3 O, C shares edges with 2 La, and corners with 4 La.", "The crystal lies 22 meV per atom above another structure of this formula, one from the Materials Project in space group C2/c. That structure has a formation energy of −3.049 eV per atom and 14.4 Å³ per atom, and is listed with 48 atoms in its primitive cell. On its own mesh of k-points, that structure's gap is 4.4 eV in r²SCAN. The Materials Project or the COD lists a sample in that space group.", "The relaxed crystal is itself among the listed phases, one built by analogy with a form of Nd₂CO₅.", "No moments survive from a start with parallel spins.", "The band gap is direct, at a point near k = (0.3, 1, 0). Here k is in the reciprocal axes of the conventional cell."]}, "run_times": {"relaxation_and_ground_state": ["The learned potential PET-MAD, first guess at the structure, which DFT may not use (16 atoms): 11 s on 4 vCPUs (AMD EPYC).", "r²SCAN single point, 2 runs (16 atoms): 15 s (48 k-points, spin-polarised) and 19 s (192 k-points) on 4 vCPUs (AMD EPYC).", "r²SCAN relaxation (16 atoms, 48 k-points, 6 steps): 17 s on 4 vCPUs (AMD EPYC).", "r²SCAN single point with band energies (16 atoms, 48 k-points, bands at 83 k-points): 9 s on 16 vCPUs (AMD EPYC).", "r²SCAN single point with band energies, 2 runs (16 atoms, 48 k-points): 18 s (bands at 29 k-points) and 18 s (bands at 42 k-points) on 4 vCPUs (AMD EPYC).", "Together these used 8.9 vCPU-minutes."]}}